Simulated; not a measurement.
{"material": "amorphous Ho₀.₉Ge₀.₁O₁.₅₅ on monolayer WSe₂", "family": "amorphous insulators on monolayer channels", "design": {"channel": "WSe2", "host": "Ho", "guest": "Ge", "share": 0.1, "nitrogen": 0}, "what": "one cell of amorphous Ho₀.₉Ge₀.₁O₁.₅₅", "formula": "Ho36Ge4O62", "method": "Quenched from the melt with the learned potential PET-MAD, which also gave the vibrations, and relaxed with its cell in r²SCAN (our DFT code). The gap with vibrations is from one snapshot, so its difference from the gap at rest is noisy. A gap is at Γ. It passes over one filled level for every 20 anions, and up to as many empty ones that are spread over fewer than ten atoms. The optical permittivity is from r²SCAN in VASP.", "check_against_measurements": {"summary": "This method failed its check, against 20 barriers for holes by photoemission on MoS₂ and WS₂ of one or more layers. A change of insulator was 1.31 eV off (root mean square), where 0.5 was allowed and predicting no change gives 1.28. The values were 1.0 eV off, and the worst, one each of TiO₂ and ZnO, 2.5 eV. Three changes of channel on silica were 0.95 eV off, against 0.57. Six conduction edges by internal photoemission were from 0.4 eV too low to 1.4 eV too high. These figures are from before hydrogen was tethered to the anions in the melt. The channel's gap, which the barrier for electrons subtracts, is unchecked, as are the density, the permittivity and the bonds.", "properties": {}}, "known_limit": "Where our DFT code holds a lanthanide's 4f shell in the core, it uses pslibrary's PAW files with an added f projector. That projector was set by agreement with VASP, so a repeat in VASP isn't wholly independent.", "caveats": ["The learned potential treated Ho as Y. DFT has Ho with its 4f shell in the core, so the edges leave out any 4f levels.", "By our own rule, a cell is partly crystallised if its cations' strongest Bragg peak is over half a perfect crystal's. Glassy ones have 0.15 to 0.4 of it, and some lie between.", "The hybrid's gaps of these glasses can miss those of real films by about 2 eV either way. Silica's is 9.9 eV against a measured 8.9 (Afanas'ev and Stesmans, 2000)."], "quench_ps": 14.1, "partly_crystallised": false, "density_g_cm3": 8.045, "optical_permittivity_zz": 3.687, "gap_ev": {"r2scan": 3.863, "hse06": 4.878, "dielectric_dependent_pbe0": 5.806, "dielectric_dependent_pbe0_with_vibrations": 5.579}, "cations": {"Ge": {"anions_around": 4.5, "median_bond_angstrom": 1.794}, "Ho": {"anions_around": 6.417, "median_bond_angstrom": 2.286}}, "largest_force_left_ev_angstrom": 0.027, "structure_from_learned_potential": {"lattice_angstrom": [[11.554, 0.0, 0.0], [0.0, 11.554, 0.0], [0.0, 0.0, 11.554]], "sites_fractional": [["Ge", 0.1283, 0.4823, 0.8732], ["O", 0.3559, 0.1559, 0.942], ["Ho", 0.2245, 0.8457, 0.4288], ["Ho", 0.7632, 0.3355, 0.768], ["Ho", 0.0246, 0.9054, 0.1732], ["O", 0.053, 0.8339, 0.3649], ["O", 0.297, 0.2111, 0.5736], ["Ho", 0.9588, 0.6694, 0.3668], ["O", 0.6137, 0.1903, 0.9212], ["O", 0.0844, 0.2363, 0.641], ["O", 0.8191, 0.2956, 0.4094], ["Ho", 0.0125, 0.1975, 0.9692], ["O", 0.2652, 0.5355, 0.9127], ["O", 0.1012, 0.8119, 0.0193], ["O", 0.3489, 0.0556, 0.7247], ["Ho", 0.506, 0.1578, 0.7786], ["Ho", 0.6964, 0.4358, 0.3581], ["Ho", 0.8272, 0.2119, 0.2379], ["Ge", 0.3536, 0.9537, 0.2329], ["Ho", 0.9465, 0.0814, 0.702], ["O", 0.5964, 0.6445, 0.0679], ["Ho", 0.9411, 0.6051, 0.6505], ["O", 0.6122, 0.9412, 0.0295], ["O", 0.0806, 0.5091, 0.7361], ["Ho", 0.9024, 0.9448, 0.4289], ["O", 0.607, 0.9758, 0.7715], ["O", 0.0426, 0.044, 0.5302], ["O", 0.2728, 0.2343, 0.1967], ["Ho", 0.4528, 0.5571, 0.1666], ["Ho", 0.4827, 0.7976, 0.0067], ["O", 0.7148, 0.1345, 0.1126], ["Ho", 0.1974, 0.4961, 0.3578], ["Ho", 0.9561, 0.3468, 0.5331], ["Ho", 0.1142, 0.1594, 0.2386], ["O", 0.882, 0.7577, 0.5394], ["Ho", 0.3194, 0.3349, 0.0439], ["O", 0.7191, 0.044, 0.3627], ["Ho", 0.5077, 0.102, 0.0707], ["Ho", 0.7132, 0.6903, 0.2098], ["O", 0.7377, 0.3798, 0.1858], ["Ho", 0.1872, 0.6385, 0.0803], ["O", 0.5422, 0.7017, 0.8345], ["O", 0.353, 0.8544, 0.8754], ["Ho", 0.4205, 0.248, 0.3159], ["O", 0.9824, 0.2845, 0.1451], ["O", 0.0279, 0.5257, 0.4797], ["O", 0.5003, 0.0795, 0.5282], ["O", 0.8334, 0.6641, 0.0493], ["Ho", 0.7075, 0.6043, 0.9077], ["Ho", 0.234, 0.2209, 0.7658], ["O", 0.945, 0.0559, 0.2699], ["O", 0.4957, 0.2793, 0.1482], ["O", 0.1468, 0.3306, 0.9099], ["O", 0.3928, 0.8509, 0.338], ["O", 0.6215, 0.4508, 0.8368], ["Ho", 0.4655, 0.8538, 0.7286], ["O", 0.8247, 0.5628, 0.2922], ["O", 0.2523, 0.0518, 0.4516], ["O", 0.6128, 0.8394, 0.256], ["Ho", 0.7388, 0.9579, 0.1847], ["Ho", 0.4603, 0.6533, 0.474], ["O", 0.4593, 0.0606, 0.2681], ["O", 0.863, 0.1763, 0.8607], ["O", 0.3747, 0.9521, 0.084], ["O", 0.5739, 0.3041, 0.4268], ["O", 0.5796, 0.7979, 0.5555], ["O", 0.4598, 0.5389, 0.6193], ["O", 0.2764, 0.4819, 0.1728], ["Ho", 0.5618, 0.9299, 0.4097], ["O", 0.042, 0.5461, 0.9804], ["Ho", 0.928, 0.7898, 0.9335], ["Ge", 0.1484, 0.1613, 0.5164], ["O", 0.8695, 0.9304, 0.0435], ["Ho", 0.7424, 0.032, 0.9163], ["O", 0.8074, 0.4282, 0.9569], ["Ho", 0.6997, 0.1714, 0.5195], ["O", 0.8324, 0.6925, 0.7879], ["O", 0.8543, 0.8195, 0.267], ["O", 0.8362, 0.4583, 0.6389], ["Ho", 0.6358, 0.3497, 0.0248], ["O", 0.4665, 0.4497, 0.0073], ["O", 0.3494, 0.8875, 0.5741], ["Ho", 0.9077, 0.4873, 0.112], ["O", 0.2752, 0.6567, 0.4252], ["O", 0.2042, 0.9635, 0.2534], ["O", 0.069, 0.5946, 0.2277], ["O", 0.8668, 0.9273, 0.8027], ["Ho", 0.2333, 0.9831, 0.9449], ["O", 0.3594, 0.7049, 0.1144], ["O", 0.8459, 0.2241, 0.6312], ["Ge", 0.3565, 0.0475, 0.5699], ["O", 0.7998, 0.9983, 0.5805], ["O", 0.3528, 0.4032, 0.4116], ["Ho", 0.4465, 0.5168, 0.8191], ["O", 0.5667, 0.5809, 0.328], ["O", 0.1024, 0.2608, 0.4085], ["O", 0.3907, 0.3329, 0.7609], ["Ho", 0.7534, 0.8409, 0.6682], ["O", 0.0989, 0.0658, 0.0712], ["O", 0.6101, 0.2625, 0.6648], ["Ho", 0.4492, 0.3577, 0.5738], ["O", 0.109, 0.0876, 0.8334]]}, "structure_after_r2scan": {"lattice_angstrom": [[11.438, 0.285, 0.036], [0.285, 11.257, 0.146], [0.036, 0.146, 11.583]], "sites_fractional": [["Ge", 0.1269, 0.4905, 0.8754], ["O", 0.3512, 0.1595, 0.9379], ["Ho", 0.2155, 0.8587, 0.4344], ["Ho", 0.7637, 0.3327, 0.7624], ["Ho", 0.0219, 0.9036, 0.1745], ["O", 0.0512, 0.8295, 0.3619], ["O", 0.2884, 0.2072, 0.5808], ["Ho", 0.9539, 0.6688, 0.3656], ["O", 0.6064, 0.1839, 0.924], ["O", 0.0772, 0.2315, 0.6402], ["O", 0.8152, 0.2955, 0.41], ["Ho", 0.0018, 0.2034, 0.9708], ["O", 0.266, 0.5275, 0.9244], ["O", 0.1066, 0.8155, 0.0186], ["O", 0.3617, 0.0524, 0.7244], ["Ho", 0.5067, 0.1608, 0.7783], ["Ho", 0.6902, 0.4398, 0.3576], ["Ho", 0.8318, 0.2151, 0.2402], ["Ge", 0.359, 0.9429, 0.236], ["Ho", 0.9501, 0.0763, 0.7037], ["O", 0.5981, 0.6398, 0.0671], ["Ho", 0.9441, 0.6061, 0.6489], ["O", 0.6108, 0.9445, 0.0307], ["O", 0.0967, 0.5304, 0.736], ["Ho", 0.9024, 0.9439, 0.4298], ["O", 0.6116, 0.9717, 0.7711], ["O", 0.0598, 0.0253, 0.5341], ["O", 0.2786, 0.2249, 0.1882], ["Ho", 0.459, 0.5496, 0.1654], ["Ho", 0.4844, 0.7968, 0.0048], ["O", 0.736, 0.1451, 0.102], ["Ho", 0.1975, 0.5051, 0.3624], ["Ho", 0.9517, 0.3456, 0.5277], ["Ho", 0.1203, 0.1568, 0.2381], ["O", 0.8812, 0.76, 0.5364], ["Ho", 0.3195, 0.3411, 0.0416], ["O", 0.7213, 0.0476, 0.3595], ["Ho", 0.491, 0.1022, 0.0656], ["Ho", 0.7103, 0.6918, 0.2057], ["O", 0.731, 0.3872, 0.1873], ["Ho", 0.191, 0.637, 0.0827], ["O", 0.5445, 0.699, 0.8349], ["O", 0.3515, 0.851, 0.8766], ["Ho", 0.4207, 0.241, 0.3159], ["O", 0.9839, 0.2899, 0.1479], ["O", 0.0288, 0.524, 0.4809], ["O", 0.5007, 0.0858, 0.5183], ["O", 0.8289, 0.6645, 0.0491], ["Ho", 0.7105, 0.6, 0.9074], ["Ho", 0.2313, 0.2176, 0.7702], ["O", 0.9499, 0.0564, 0.2738], ["O", 0.4975, 0.2776, 0.1488], ["O", 0.1361, 0.3334, 0.9092], ["O", 0.3978, 0.8461, 0.3524], ["O", 0.625, 0.4471, 0.8391], ["Ho", 0.4654, 0.8569, 0.7298], ["O", 0.8244, 0.5608, 0.2938], ["O", 0.2635, 0.0631, 0.4383], ["O", 0.6107, 0.845, 0.2531], ["Ho", 0.7366, 0.9642, 0.1824], ["Ho", 0.4566, 0.6711, 0.4721], ["O", 0.462, 0.0526, 0.2639], ["O", 0.8602, 0.1743, 0.8547], ["O", 0.3712, 0.9486, 0.0857], ["O", 0.5693, 0.3085, 0.4232], ["O", 0.5821, 0.8034, 0.5579], ["O", 0.4581, 0.5436, 0.6146], ["O", 0.2822, 0.4809, 0.1781], ["Ho", 0.5686, 0.9332, 0.4091], ["O", 0.0378, 0.5655, 0.9775], ["Ho", 0.9335, 0.779, 0.9354], ["Ge", 0.1472, 0.1581, 0.5159], ["O", 0.8695, 0.924, 0.0441], ["Ho", 0.7448, 0.0294, 0.9174], ["O", 0.8176, 0.4199, 0.9594], ["Ho", 0.6997, 0.1735, 0.5182], ["O", 0.834, 0.6895, 0.7889], ["O", 0.8513, 0.8211, 0.2667], ["O", 0.8418, 0.4594, 0.6433], ["Ho", 0.6439, 0.3392, 0.0261], ["O", 0.4703, 0.4481, 0.0041], ["O", 0.3449, 0.888, 0.5775], ["Ho", 0.9099, 0.488, 0.1151], ["O", 0.2702, 0.6629, 0.4282], ["O", 0.2062, 0.9554, 0.2545], ["O", 0.0661, 0.5955, 0.2244], ["O", 0.872, 0.9225, 0.8037], ["Ho", 0.2216, 0.972, 0.9533], ["O", 0.3614, 0.7045, 0.1149], ["O", 0.8449, 0.2214, 0.6265], ["Ge", 0.3598, 0.0504, 0.5679], ["O", 0.8022, 0.0005, 0.5811], ["O", 0.3382, 0.3878, 0.4152], ["Ho", 0.449, 0.5157, 0.817], ["O", 0.5599, 0.5894, 0.3277], ["O", 0.091, 0.2555, 0.4053], ["O", 0.3857, 0.3355, 0.7572], ["Ho", 0.7521, 0.8443, 0.6727], ["O", 0.0908, 0.0663, 0.0746], ["O", 0.609, 0.2655, 0.6626], ["Ho", 0.443, 0.3619, 0.5706], ["O", 0.1064, 0.0874, 0.8384]]}, "run_times": ["r²SCAN and HSE06 on the channel in our DFT code, 2 runs (3 to 12 atoms): 24 to 45 s each on 16 vCPUs (AMD EPYC, Intel Xeon).", "melt, quench and vibrations of the glass with PET-MAD, 6 runs (102 atoms): 1,863 to 2,447 s each on 4 vCPUs (AMD EPYC).", "r²SCAN relaxation of the glass in our DFT code, 6 runs (102 atoms): 233 to 535 s each on 16 vCPUs (AMD EPYC, Intel Xeon).", "levels of the glass in our DFT code, once with HSE06 and twice with dielectric-dependent PBE0, 6 runs (102 atoms): 219 to 376 s each on 16 vCPUs (AMD EPYC).", "melt and quench of the film with PET-MAD, 16 runs (132 atoms): 800 to 4,768 s each on 4 vCPUs (AMD EPYC, Intel Xeon).", "relaxation of the sheet on the film with PET-MAD and D3, 16 runs (168 atoms): 391 to 791 s each on 4 vCPUs (AMD EPYC).", "r²SCAN+rVV10 relaxation of the stack in our DFT code, 16 runs (168 atoms): 92 to 549 s each on 16 vCPUs (AMD EPYC, Intel Xeon)."]}